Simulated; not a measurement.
{"formula": "BaSi4O9", "space_group": "P-6c2", "property": "point defect", "of": {"defect": "As on Si's site", "site": ["Si", "6k", 0.4544, 0.0328, 0.25]}, "method": {"name": "r²SCAN supercell at one k-point, searched from several starting structures in PBEsol, relaxed in VASP, given its energies by single points in our DFT code, corrected for its size, and set against HSE06's band edges, with VASP's changes of energy in a larger supercell of 224 atoms", "program": "VASP 6.6.1 for the supercells' structures, with our DFT code for their energies, our DFT code for the band edges and the permittivity, and pydefect 0.10.1 for the correction", "known_error": "Twenty donors' levels were 0.15 eV from measured ones on average, but the seven deeper than 0.1 eV were 0.4 off and the worst 1.4; formation energies were 0.5 eV off for Schottky and Frenkel pairs, nearly all in halides, and a like calculation of neutral oxygen vacancies was 0.8 eV off; those tests had no larger supercell. All those tests but the oxygen vacancies' had VASP's energies for the supercells, and not our DFT code's. The cells weren't relaxed again in our DFT code, which would usually change the energies only slightly. A capture's relaxation and emission peak are more sensitive to that."}, "notes": ["Only the nearest neighbours are listed, so longer bonds may be left out. An element's sites are numbered in the order in which the structure lists them. HSE06 often makes so wide a gap too narrow, by a few tenths of an eV or, in the widest, by over 2 eV, so levels may lie further from one edge or both than is given, and one just inside the true gap may be missed. The edges' error also passes into the formation energies of charged states, and of those with a shallow or localised carrier.", "The remaining notes are on the crystal's structure and ground state.", "The gap in r²SCAN is typically 20 to 30% too narrow, by our tests."], "structure": {"cell": {"a": 6.511, "c": 9.376}, "sites": [["Ba", "2a", 0, 0, 0], ["Si", "2c", "1/3", "2/3", 0], ["Si", "6k", 0.4544, 0.0328, 0.25], ["O", "6k", 0.4024, 0.2567, 0.25], ["O", "12l", 0.1102, 0.4395, 0.107]], "relaxed_in": "r²SCAN", "starting_structure": "a calculated one from the Materials Project"}, "values": {"host_band_gap_eV": 6.19, "stable_charges": [1, -1], "transition_levels": [{"charges": "+1/-1", "above_valence_band_eV": 3.4, "below_conduction_band_eV": 2.78}], "formation_energy_with_fermi_level_at_valence_band_top_eV": {"+1": -1.48, "0": 2.3, "-1": 5.33}, "formation_energy_with_fermi_level_in_mid_gap_eV": 1.61, "growth_for_these_energies": {"favours_the_defect": "most", "chemical_potentials_from_elements_at_0_K_eV": {"As": 0.0, "Si": -4.67}, "in_equilibrium_with": ["the phases into which the crystal would decompose, in its place", "elemental As", "solid SiO₂ from the Materials Project", "solid Ba₃(AsO₄)₂ from the Materials Project"]}, "capture_of_a_carrier": {"charge_before": 0, "captures": "electron", "zero_phonon_line_eV": 3.16, "relaxation_energy_eV": 1.93, "mean_phonon_energy_meV": 71, "huang_rhys_factor": 27.0, "classical_barrier_to_nonradiative_capture_eV": 0.2, "emission_peak_if_radiative_eV": 1.23, "emission_width_at_300_K_eV": 0.93}}, "ground_state": {"method": "r²SCAN", "program": "our DFT code", "energy_above_hull_meV_per_atom": 9, "magnetic_order": "none"}, "notes_on_the_results": {"notes": ["Charges from +1 to −1 were calculated, in a supercell of 84 atoms whose images lie 11.3 Å apart. There, at one mean-value k-point, away from Γ, VASP relaxed 21 defect structures with PBEsol, and then, with r²SCAN, the best at each charge that the defect held. A relaxation stops, often at its first step in the second functional, once it is predicted to gain under 4 meV more in the first or 8 meV in the second, and that gain is counted. One that runs out of steps may have up to 50 meV left. The size correction (after Kumagai and Oba) uses a static permittivity of 7.6 to 8.3 by axis. Each of two sites of Si had its own search through the charges. The numbers here are for the site Si2, on which the defect costs least in r²SCAN, to within 0.05 eV, at a charge of −1.", "Aligned by the mean electrostatic potential, HSE06's valence-band top lies 0.87 eV below r²SCAN's, and its conduction-band bottom 0.32 eV above r²SCAN's, whose gap is 5.00 eV with the supercell's settings. Unless it is said below, a deep level stays put while those edges move, so its depth changes by that edge's shift.", "The formation energies and levels are from single points in our DFT code with r²SCAN, at the same k-point, on the structures that VASP relaxed: the perfect cell's and the defect's at charges of +1, 0 and −1. The elements' energies are our DFT code's too, as the chemical potentials are. The structures, the spins, the orbitals that decide which states count, the changes in the larger supercell and the relaxation that follows a capture are VASP's. So are r²SCAN's own gap and band edges above. Any other structure's energy is VASP's, plus the two codes' difference at the nearest of those charges.", "With r²SCAN, VASP also relaxed the states that are stable or nearly so in a larger supercell, of 224 atoms whose images lie 14.7 Å apart, and corrected them likewise. That changed their energies by 0.00 eV at +1, −0.01 eV at 0 and −0.03 eV at −1. The results include those changes, while the structures, the relaxation that follows a capture and any other state's energy are the first cell's. Counting from the valence-band top, the first cell alone gave (+1/−1) at 3.42 eV.", "The level (+1/−1) takes more than one electron at once (negative U), and there the charge 0 lies 0.37 eV higher.", "At a charge of +1, it has 4 O at 1.66 to 1.72 Å, where Si had 4 O at 1.60 to 1.65 Å. At a charge of −1, it has 3 O at 1.75 to 1.90 Å, where Si had 4 O at 1.60 to 1.65 Å (of which 1 O is now 2.56 Å away), and one O atom has moved 1.1 Å away from the defect's site.", "These energies put the crystal 9 meV per atom above its competing phases of other formulas, which is within the functional's error, so it is taken as level with them, which narrows the chemical potentials' range or fixes them.", "At a charge of 0 the defect can capture an electron from the conduction-band bottom, which frees 3.16 eV. The atoms then move, by 3.2 amu^½ Å in mass-weighted distance, and give 1.93 eV to phonons, so the emission peaks at 1.23 eV. Of that relaxation, 0.42 eV is the correction for the cell's size, mostly for the ions' polarisation beyond it. The motion and its forces are only those within the cell. By the forces that set off that motion, the phonons' mean energy is 71 meV, and so the Huang–Rhys factor is 27. That makes the band 0.87 eV wide at half its height in the cold, and 0.93 eV at 300 K. The two states' parabolas cross 0.20 eV up, which is the classical barrier to capture without light. Any error in HSE06's gap passes into these energies. This capture is at the level (0/−1), 3.03 eV above the valence-band top and 3.16 eV below the conduction-band bottom. That isn't among the levels above, since the state at a charge of 0 misses being stable by 0.37 eV where it comes nearest. In that state, with one unpaired electron and 77% of the atoms' spin on two O and one As, it has 4 O at 1.72 to 2.04 Å, where Si had 4 O at 1.60 to 1.65 Å. Stiff modes rule the phonons' mean energy, so the Huang–Rhys factor is a lower bound. In our tests in GaN, this method's emission peaks were 0.15 to 0.9 eV too low.", "The levels on the other site are only for information, and are from r²SCAN's energies in the first supercell, counted from HSE06's valence-band top. On Si1 it costs 0.60 eV less in mid-gap, and has (+1/−1) at 4.27 eV.", "O₂ is taken as no richer than at 1000 K and 1 bar, and all else is at 0 K. With the Fermi level less than 1.48 eV above the valence-band top, or less than 0.86 eV below the conduction-band bottom, its energy is below zero, so it would form until it had pushed the Fermi level back."]}, "run_times": {"this_property": ["Our DFT code, r²SCAN single point, 5 runs: from 16 s (28 atoms, 48 k-points) to 92 s (84 atoms, 1 k-point, spin-polarised) on 4 vCPUs (Intel Xeon), summing to 4.0 min.", "Our DFT code, HSE06 single point with band energies (28 atoms, 18 k-points, bands at 2 k-points): 70 s on 16 vCPUs (AMD EPYC).", "Our DFT code, r²SCAN single point with band energies (28 atoms, 75 k-points, bands at 4 k-points): 17 s on 4 vCPUs (AMD EPYC).", "Our DFT code, r²SCAN DFPT Γ-point phonons, permittivity and Born charges with their ground state (28 atoms, 48 k-points, further k-points of its own for the field's response): 5 s on one H100 GPU.", "pydefect, finite-size charge corrections, 23 runs: 2 to 3 s each on 4 vCPUs, summing to 47 s.", "Its runs, timed or not, include those on the perfect crystal, and any on an element, but not those behind its hull of competing phases."]}}